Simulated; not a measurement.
{"formula": "La2Ni3RuSn4", "space_group": "P-4m2", "property": "orbital make-up of the electronic states", "method": {"name": "r²SCAN, with Löwdin's projections of the states", "program": "our DFT code", "known_error": "In our tests on 61 crystals, our DFT code and VASP agreed within 0.05 eV on a centre and 1 point on a share nine times in ten, but another choice of orbitals often changes a share by 10 to 60% of itself, and typically moves a centre by 0.1 eV, or by 0.3 for an early metal's d and 0.7 for a metal's p."}, "notes": ["Our DFT code projects the states on free atoms' orbitals, made orthogonal by Löwdin's method, and our own script averages over energy, so counts and shares are approximate.", "A shell's centre is the mean energy of the middle 80% of its filled states, over all its element's atoms, and its marks are the means around their 10% and 90% points. Its count includes its share of the bonds, so a formally empty shell has one too.", "Energies are from the Fermi level, and states are counted down to −12 eV, or −17 for La 5d, Sn 5s and Sn 5p. A shell may have gaps between its marks, so its centre is a mean and needn't be a level. Weight in a distant band can pull a mark far out, and the centre too.", "Densities of states are of both spins, and are converged to about 5%, except beside narrow peaks and in dips. Those at the Fermi level are averaged over about 0.1 eV, so beside a steep edge they take in its tail.", "The rest of the states lies in shells that aren't named, such as most elements' outer s, or in no orbital, as between the atoms. Most metals' empty p shells aren't projected on, so their neighbours' counts and shares take in part of that weight.", "The d shell of La is wide enough to take in part of the neighbours' states, so its weight in the filled states and at the Fermi level can be too high.", "The f shell of La is empty in the free atom, so its count is mixed in from other states, and its weight in the filled states and at the Fermi level depends much on the projection.", "These states are calculated without spin–orbit coupling, which would split Sn 5p."], "structure": {"cell": {"a": 4.434, "c": 10.49}, "sites": [["La", "2g", 0, 0.5, 0.2477], ["Ni", "1a", 0, 0, 0], ["Ni", "2g", 0, 0.5, 0.6261], ["Ru", "1b", 0.5, 0.5, 0], ["Sn", "1c", 0.5, 0.5, 0.5], ["Sn", "1d", 0, 0, 0.5], ["Sn", "2g", 0, 0.5, 0.8681]], "relaxed_in": "r²SCAN", "starting_structure": "a calculated one from the Alexandria database"}, "values": {"filled_shells": {"La 5d": {"electrons_per_atom": 2.2, "centre_eV": -2.44, "lower_mark_eV": -7.0, "upper_mark_eV": -0.4}, "La 4f": {"electrons_per_atom": 0.2, "centre_eV": -1.61, "lower_mark_eV": -4.3, "upper_mark_eV": -0.3}, "Ni 3d": {"electrons_per_atom": 8.9, "centre_eV": -1.83, "lower_mark_eV": -2.9, "upper_mark_eV": -1.0}, "Ru 4d": {"electrons_per_atom": 7.5, "centre_eV": -2.01, "lower_mark_eV": -3.8, "upper_mark_eV": -0.8}, "Sn 5s": {"electrons_per_atom": 1.4, "centre_eV": -7.78, "lower_mark_eV": -9.6, "upper_mark_eV": -3.8}, "Sn 5p": {"electrons_per_atom": 2.8, "centre_eV": -2.97, "lower_mark_eV": -5.7, "upper_mark_eV": -0.8}}, "states_at_the_fermi_level_per_eV_per_atom": 0.54, "mean_states_per_eV_per_atom_in_ranges_from_the_fermi_level": {"−1.5 to 0 eV": 0.91, "−0.3 to 0 eV": 0.5, "0 to 0.3 eV": 0.67, "0 to 1.5 eV": 0.53}, "shares_at_the_fermi_level_percent": {"Ni 3d": 25, "La 5d": 24, "Sn 5p": 22, "Ru 4d": 19, "La 4f": 3, "Sn 5s": 2, "the rest": 6}, "states_at_the_fermi_level_per_eV_per_atom_of_its_element": {"La 5d": 0.66, "La 4f": 0.07, "Ni 3d": 0.45, "Ru 4d": 1.02, "Sn 5s": 0.025, "Sn 5p": 0.3}}, "ground_state": {"method": "r²SCAN", "program": "our DFT code", "energy_above_hull_meV_per_atom": 36, "magnetic_order": "none"}, "notes_on_the_results": {"notes": ["Within 1.5 eV of the Fermi level the density of states, per eV and atom and averaged over about 0.1 eV, is highest (2.23) at the lower end of that range. Within 1.5 eV of the Fermi level it is lowest (0.21) at the upper end of that range."]}, "run_times": {"this_property": ["Our DFT code, r²SCAN single point with density of states (10 atoms, 256 k-points, 1,575-point k-mesh for the density of states): 36 s on 16 vCPUs (AMD EPYC)."]}}